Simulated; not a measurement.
{"formula": "Hf2Co", "space_group": "Fd-3m", "property": "optical response and colour of a metal", "method": {"name": "r²SCAN", "program": "dft", "known_error": "In our tests on 21 metals, its reflectance near 633 nm missed the measured one by 4 percentage points in the median, but by 19 to 28 in copper, TiN and AuAl₂, and in an earlier test by 38 in VN."}, "notes": ["The spectrum is that of independent particles, without local fields or spin–orbit coupling. The free electrons' damping isn't calculated, but taken as 0.1 eV. The transitions between bands are smeared by 0.1 eV, and their lifetimes, which would smooth peaks and dips, are left out.", "A reflectance is a flat surface's at normal incidence, and the colour is that of its mirror reflection in daylight. They and ε are means over polarisations. The film is free-standing and has that mean ε, and the sunlight is AM1.5G. The sphere is far smaller than the wavelength, and a value for a range is a mean over photon energy.", "The lowest plasmon is taken as the first energy at which ε₁ rises through zero with an ε₂ under 2, or under 5 if that zero is sharp. The strongest peak of energy loss can lie far higher. Over 8 eV ε₁ often grazes zero, so the plasmon can be many eV wide, and another zero could have counted. Its energy hasn't been tested against measurement.", "The remaining notes are on the crystal's structure and ground state.", "A real form can lie above another if it is made at high pressure or temperature. DFT can also misrank two forms, as r²SCAN puts rutile above anatase, and hcp Co above bcc.", "r²SCAN puts the magnetic metals Cr, Fe and Co too low in energy beside many of their compounds, so one that has been made can seem unstable, most of all where that element is among its competing phases."], "structure": {"origin_choice": 2, "cell": {"a": 11.963}, "sites": [["Hf", "16c", 0, 0, 0], ["Hf", "48f", 0.4372, 0.125, 0.125], ["Co", "32e", 0.2223, 0.2223, 0.2223]], "relaxed_in": "r²SCAN", "starting_structure": "a calculated one from the Materials Project"}, "values": {"unscreened_plasma_energy_of_free_electrons_eV": 1.91, "lowest_plasmon_eV": 18.28, "interband_onset_eV": null, "reflectance_percent": {"450 nm": 54, "550 nm": 54, "633 nm": 55, "650 nm": 54}, "permittivity_at_633_nm": {"ε1": 5.8, "ε2": 27}, "interband_ε2": {"0.5 eV": 47, "0.75 eV": 42, "1 eV": 55, "1.25 eV": 36, "1.5 eV": 26, "2 eV": 27, "3 eV": 18, "5 eV": 9.2}, "colour_CIELAB": {"L*": 79, "a*": 1, "b*": 0, "C*": 1}, "sunlight_absorbed_by_an_opaque_piece_percent": 43, "daylight_through_a_10_nm_film_percent": 19, "absorption_of_a_small_sphere_in_water_um2_per_um3": {"400 to 700 nm": 12, "700 to 1350 nm": 4.4}, "mean_interband_ε2_from_800_to_2500_nm": 42}, "ground_state": {"method": "r²SCAN", "program": "dft", "energy_above_hull_meV_per_atom": 85, "magnetic_order": "none"}, "notes_on_the_results": {"notes": ["The mean ε₁ first rises through zero at 0.14 eV, but with an ε₂ of 217 that is too damped to count as a plasmon. The lowest zero that is sharp, or has little loss, is the plasmon at 18.28 eV.", "Up to 8 eV, the mean ε₂ of the transitions between bands has a local peak of 59 at 0.9 eV. It is already over 1 at 0.3 eV, the lowest energy that is looked at, so no onset is given. A clear window, in which it stays under 1 just above the plasmon, is looked for only where the plasmon lies under 5 eV.", "The absorption of a small sphere of it in water has no strong, clear peak between 0.5 and 5 eV, but rises to 58 μm² per μm³ by 5 eV. The sphere's plasmon needs ε₁ near −3.5 and a small ε₂.", "The remaining notes are on the crystal's structure and ground state.", "Another structure of this formula, one built by analogy in space group I4/mcm, lies 14 meV per atom below the crystal."]}, "run_times": {"this_property": ["r²SCAN single point with independent-particle optics (24 atoms, 5×5×5 k-mesh, 522 bands, k·p interpolation between the k-points): 4.0 min on 4 vCPUs (AMD EPYC)."]}}